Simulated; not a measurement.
{"material": "amorphous Sc₂Zr₂O₇ on GaN", "family": "amorphous insulators on GaN and silicon carbide", "design": {"channel": "GaN", "host": "Sc", "guest": "Zr", "share": 0.5, "nitrogen": 0}, "what": "one cell of amorphous Sc₂Zr₂O₇", "formula": "Sc18Zr18O63", "method": "Quenched from the melt with the learned potential PET-MAD, which also gave the vibrations, and relaxed with its cell in r²SCAN (our DFT code). The gap with vibrations is from one snapshot, so its difference from the gap at rest is noisy. A gap is at Γ. It passes over one filled level for every 20 anions, and up to as many empty ones that are spread over fewer than ten atoms. The optical permittivity is from r²SCAN in VASP.", "check_against_measurements": {"summary": "Barriers for holes were compared with 18 photoemission values from three groups, mostly of simple oxides on GaN. A change of insulator within one group's values was 0.63 eV off, against 1.03 eV for predicting no change, but among the metal oxides alone it was hardly better than predicting no change. Barriers for electrons failed the same check (1.6 eV off, no better than no change), and oxynitrides, the interface's own dipole and the other properties are unchecked.", "properties": {"barrier for holes": {"bar": "missed, with an error in a change of 0.63 eV, where 0.5 was allowed and predicting no change gives 1.03", "least_change_taken_as_resolved": "0.65 eV"}}, "failed": {"barrier for electrons": "an error in a change of 1.63 eV, against a bar of 0.50 and 1.60 for predicting no change"}}, "known_limit": "Against 12 measured cases on GaN and SiC, ten of this method's conduction edges were within about 0.8 eV, as often high as low. MgO's was about 3 eV too low, and that of an oxide of Al and Ti 1.5 eV too high. So a change in the barrier for electrons between insulators was no better than predicting none.", "caveats": ["By our own rule, a cell is partly crystallised if its cations' strongest Bragg peak is over half a perfect crystal's. Glassy ones have 0.15 to 0.4 of it, and some lie between.", "The hybrid's gaps of these glasses can miss those of real films by about 2 eV either way. Silica's is 9.9 eV against a measured 8.9 (Afanas'ev and Stesmans, 2000), and MgO's barriers on GaN are 2.3 eV for holes and 0.1 for electrons, against a measured 1.2 and 2.8 (Supardan and colleagues, 2019)."], "quench_ps": 14.1, "partly_crystallised": false, "density_g_cm3": 4.524, "optical_permittivity_zz": 4.349, "gap_ev": {"r2scan": 4.493, "hse06": 5.633, "dielectric_dependent_pbe0": 6.204, "dielectric_dependent_pbe0_with_vibrations": 5.986}, "cations": {"Sc": {"anions_around": 5.778, "median_bond_angstrom": 2.101}, "Zr": {"anions_around": 6.389, "median_bond_angstrom": 2.115}}, "largest_force_left_ev_angstrom": 0.03, "structure_from_learned_potential": {"lattice_angstrom": [[10.845, 0.0, 0.0], [0.0, 10.845, 0.0], [0.0, 0.0, 10.845]], "sites_fractional": [["O", 0.6591, 0.0426, 0.485], ["Sc", 0.5908, 0.9563, 0.7971], ["Sc", 0.1758, 0.8354, 0.8887], ["O", 0.1827, 0.8587, 0.2643], ["O", 0.8151, 0.727, 0.8849], ["O", 0.0247, 0.3318, 0.4926], ["O", 0.331, 0.2165, 0.0035], ["Sc", 0.131, 0.4266, 0.3773], ["O", 0.7489, 0.2769, 0.612], ["O", 0.1824, 0.0676, 0.4741], ["Zr", 0.3016, 0.9849, 0.6171], ["O", 0.3858, 0.1511, 0.6645], ["O", 0.0855, 0.7133, 0.0131], ["O", 0.5769, 0.2801, 0.9419], ["O", 0.3101, 0.5781, 0.6689], ["Sc", 0.0972, 0.9619, 0.132], ["O", 0.0768, 0.5577, 0.5343], ["O", 0.9252, 0.5269, 0.0431], ["Zr", 0.8738, 0.9036, 0.8336], ["O", 0.4311, 0.55, 0.3997], ["O", 0.5161, 0.3517, 0.6957], ["Sc", 0.7881, 0.905, 0.5166], ["O", 0.6553, 0.1465, 0.2163], ["O", 0.7426, 0.7329, 0.4746], ["Zr", 0.2973, 0.1608, 0.3586], ["O", 0.4255, 0.0598, 0.4614], ["O", 0.6142, 0.1376, 0.7492], ["O", 0.1055, 0.5395, 0.7975], ["Zr", 0.38, 0.042, 0.0684], ["Zr", 0.6573, 0.3324, 0.3117], ["Sc", 0.127, 0.7178, 0.6256], ["Zr", 0.5564, 0.1707, 0.5742], ["O", 0.4401, 0.5251, 0.0027], ["O", 0.9729, 0.7893, 0.5121], ["O", 0.5502, 0.6226, 0.6169], ["O", 0.2506, 0.9269, 0.0275], ["O", 0.1924, 0.1148, 0.1988], ["Sc", 0.5811, 0.6592, 0.4293], ["O", 0.2768, 0.3355, 0.281], ["O", 0.5205, 0.395, 0.1936], ["O", 0.387, 0.6838, 0.1806], ["Zr", 0.907, 0.2074, 0.5613], ["Sc", 0.3001, 0.745, 0.3403], ["O", 0.7522, 0.3945, 0.1455], ["Zr", 0.5513, 0.9732, 0.3209], ["Zr", 0.9196, 0.3306, 0.0643], ["Sc", 0.694, 0.3211, 0.7826], ["O", 0.7282, 0.9197, 0.3072], ["Zr", 0.1355, 0.4106, 0.6602], ["Zr", 0.0547, 0.1321, 0.8324], ["O", 0.2522, 0.8255, 0.7195], ["Sc", 0.7902, 0.5733, 0.1902], ["O", 0.1995, 0.0491, 0.77], ["O", 0.4825, 0.8104, 0.3798], ["Zr", 0.8918, 0.6213, 0.477], ["Zr", 0.4227, 0.4608, 0.5708], ["O", 0.8714, 0.1563, 0.121], ["O", 0.7339, 0.9875, 0.9291], ["O", 0.4254, 0.0979, 0.2411], ["O", 0.4641, 0.045, 0.9049], ["Zr", 0.7036, 0.6535, 0.7498], ["Sc", 0.0784, 0.5857, 0.1505], ["O", 0.2206, 0.4751, 0.068], ["Zr", 0.8276, 0.079, 0.2883], ["O", 0.3323, 0.7096, 0.9049], ["Sc", 0.0744, 0.9214, 0.409], ["O", 0.5075, 0.9011, 0.1212], ["Zr", 0.4214, 0.2286, 0.833], ["Sc", 0.2772, 0.5249, 0.8937], ["O", 0.4669, 0.9042, 0.6637], ["Sc", 0.1937, 0.285, 0.1102], ["Sc", 0.7082, 0.1468, 0.0177], ["Sc", 0.4145, 0.7328, 0.728], ["O", 0.8447, 0.5802, 0.6561], ["O", 0.6784, 0.5001, 0.8496], ["O", 0.9695, 0.9594, 0.2554], ["O", 0.2785, 0.3599, 0.794], ["Sc", 0.9727, 0.6313, 0.8889], ["O", 0.7124, 0.5203, 0.3599], ["O", 0.0692, 0.2537, 0.9778], ["Zr", 0.4923, 0.7311, 0.0338], ["O", 0.2638, 0.3706, 0.5225], ["O", 0.6419, 0.6337, 0.0976], ["O", 0.8139, 0.2469, 0.379], ["O", 0.5611, 0.7625, 0.8502], ["Sc", 0.6026, 0.449, 0.023], ["O", 0.2043, 0.5803, 0.2949], ["O", 0.7416, 0.8643, 0.6961], ["O", 0.0435, 0.377, 0.2064], ["O", 0.5268, 0.3103, 0.4479], ["O", 0.9441, 0.611, 0.2909], ["O", 0.8172, 0.2673, 0.9152], ["O", 0.0171, 0.9753, 0.9467], ["Zr", 0.369, 0.5, 0.1993], ["O", 0.0244, 0.7841, 0.7768], ["O", 0.92, 0.0567, 0.723], ["O", 0.2227, 0.8217, 0.498], ["O", 0.02, 0.2761, 0.7148], ["O", 0.9156, 0.0404, 0.468]]}, "structure_after_r2scan": {"lattice_angstrom": [[11.073, 0.153, -0.176], [0.153, 10.648, -0.264], [-0.176, -0.264, 10.78]], "sites_fractional": [["O", 0.6696, 0.0381, 0.4744], ["Sc", 0.586, 0.9487, 0.8018], ["Sc", 0.1691, 0.8285, 0.8928], ["O", 0.1834, 0.8632, 0.2627], ["O", 0.8185, 0.7177, 0.8945], ["O", 0.0428, 0.3232, 0.4839], ["O", 0.3357, 0.2283, 0.0077], ["Sc", 0.1356, 0.4336, 0.3762], ["O", 0.7487, 0.2734, 0.6124], ["O", 0.1893, 0.0673, 0.4707], ["Zr", 0.2962, 0.9849, 0.6203], ["O", 0.39, 0.1433, 0.6724], ["O", 0.0875, 0.7072, 0.012], ["O", 0.5855, 0.276, 0.9409], ["O", 0.3101, 0.5746, 0.6569], ["Sc", 0.0985, 0.9738, 0.1349], ["O", 0.0726, 0.5537, 0.5325], ["O", 0.9268, 0.5247, 0.0437], ["Zr", 0.8684, 0.8942, 0.8508], ["O", 0.4366, 0.5544, 0.3976], ["O", 0.5165, 0.3448, 0.695], ["Sc", 0.806, 0.9215, 0.5568], ["O", 0.656, 0.1627, 0.2129], ["O", 0.7435, 0.7598, 0.4726], ["Zr", 0.3003, 0.1698, 0.3682], ["O", 0.4294, 0.0614, 0.4624], ["O", 0.6215, 0.1225, 0.7431], ["O", 0.1098, 0.5332, 0.7914], ["Zr", 0.3767, 0.0497, 0.0687], ["Zr", 0.6589, 0.3374, 0.311], ["Sc", 0.1241, 0.7175, 0.6237], ["Zr", 0.5567, 0.1652, 0.5735], ["O", 0.4375, 0.5171, 0.9978], ["O", 0.9737, 0.7976, 0.5199], ["O", 0.5519, 0.6177, 0.6191], ["O", 0.2454, 0.9377, 0.0237], ["O", 0.1962, 0.1233, 0.2018], ["Sc", 0.5864, 0.6671, 0.438], ["O", 0.2832, 0.3432, 0.2775], ["O", 0.5276, 0.4038, 0.1929], ["O", 0.3818, 0.6834, 0.1785], ["Zr", 0.9071, 0.2232, 0.544], ["Sc", 0.3035, 0.7509, 0.3411], ["O", 0.7548, 0.3986, 0.1438], ["Zr", 0.5516, 0.9702, 0.3128], ["Zr", 0.9199, 0.3261, 0.0705], ["Sc", 0.6985, 0.3082, 0.785], ["O", 0.7176, 0.9231, 0.2599], ["Zr", 0.143, 0.3985, 0.654], ["Zr", 0.0333, 0.1304, 0.8252], ["O", 0.2458, 0.8288, 0.7254], ["Sc", 0.7917, 0.583, 0.1851], ["O", 0.1805, 0.063, 0.7555], ["O", 0.4855, 0.8126, 0.3767], ["Zr", 0.8826, 0.6322, 0.4742], ["Zr", 0.4304, 0.4585, 0.5633], ["O", 0.8737, 0.1544, 0.1289], ["O", 0.7279, 0.9812, 0.9398], ["O", 0.4272, 0.1058, 0.2446], ["O", 0.4633, 0.0482, 0.9073], ["Zr", 0.7004, 0.6465, 0.757], ["Sc", 0.0771, 0.5917, 0.1553], ["O", 0.2186, 0.4781, 0.0697], ["Zr", 0.823, 0.0686, 0.2875], ["O", 0.328, 0.707, 0.9053], ["Sc", 0.0744, 0.9218, 0.4088], ["O", 0.4964, 0.9013, 0.1206], ["Zr", 0.4243, 0.2321, 0.8371], ["Sc", 0.2727, 0.5222, 0.9001], ["O", 0.4586, 0.8931, 0.6655], ["Sc", 0.1938, 0.2892, 0.109], ["Sc", 0.7098, 0.1477, 0.0248], ["Sc", 0.4069, 0.7281, 0.7303], ["O", 0.8338, 0.5823, 0.647], ["O", 0.6845, 0.4918, 0.8531], ["O", 0.9698, 0.9554, 0.2523], ["O", 0.2805, 0.3575, 0.7913], ["Sc", 0.9755, 0.6194, 0.8861], ["O", 0.7209, 0.5349, 0.3619], ["O", 0.0665, 0.2487, 0.9789], ["Zr", 0.4834, 0.7277, 0.0343], ["O", 0.2754, 0.3547, 0.5148], ["O", 0.6374, 0.6366, 0.0973], ["O", 0.8191, 0.2552, 0.3751], ["O", 0.5549, 0.7552, 0.8546], ["Sc", 0.6029, 0.4509, 0.0236], ["O", 0.2057, 0.5881, 0.3001], ["O", 0.7336, 0.8511, 0.7114], ["O", 0.0484, 0.3838, 0.2081], ["O", 0.5356, 0.3107, 0.4474], ["O", 0.9421, 0.6233, 0.2904], ["O", 0.826, 0.2506, 0.9136], ["O", 0.0156, 0.9755, 0.9483], ["Zr", 0.3701, 0.4986, 0.2013], ["O", 0.019, 0.7734, 0.7797], ["O", 0.9038, 0.0301, 0.7204], ["O", 0.2188, 0.8198, 0.4994], ["O", 0.0137, 0.2783, 0.7087], ["O", 0.9187, 0.0449, 0.4674]]}, "run_times": ["r²SCAN and HSE06 on the channel's crystal in our DFT code (4 atoms): 11 s on 16 vCPUs (Intel Xeon).", "melt, quench and vibrations of the glass with PET-MAD, 6 runs (99 atoms): 992 to 1,340 s each on 4 vCPUs (Intel Xeon).", "r²SCAN relaxation of the glass in our DFT code, 6 runs (99 atoms): 78 to 622 s each on 16 vCPUs (AMD EPYC, Intel Xeon).", "levels of the glass in our DFT code, once with HSE06 and twice with dielectric-dependent PBE0, 6 runs (99 atoms): 232 to 508 s each on 16 vCPUs (AMD EPYC, Intel Xeon).", "melt and quench of the insulator on the channel with PET-MAD, 10 runs (287 atoms): 849 to 1,214 s each on 16 vCPUs (AMD EPYC, Intel Xeon).", "r²SCAN relaxation of the stack in our DFT code, 10 runs (377 atoms): 338 to 1,812 s each on 16 vCPUs (AMD EPYC, Intel Xeon)."]}